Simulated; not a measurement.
{"formula": "Al2P4S13", "space_group": "P-1", "property": "refractive index and optical absorption", "method": {"name": "r²SCAN+rVV10 by independent particles, moved to HSE06's gap, without excitons, local fields, phonons or spin–orbit coupling", "program": "dft", "known_error": "In our tests on 54 crystals with direct gaps over 1.2 eV, it missed the refractive index measured below the gap by 3% on average, while Abbe numbers were about a quarter too high, and absorption near the edge was often only half the measured."}, "notes": ["Local fields would lower the index and the absorption most for light polarised perpendicular to its layers. In our tests on four layered semiconductors, that index less the one within the layers was 0.2 to 0.6 too high, so a large birefringence may be half the real one, and a small one many times too small or of the wrong sign.", "The onsets share the error of HSE06's gap. In our tests on 150 semiconductors to which it gave 1 to 4 eV, HSE06 missed the measured gap by 0.3 eV on average, and was up to about 1 eV too narrow in ionic ones.", "Coordinates of k are in the reciprocal axes of the conventional cell.", "The remaining notes are on the crystal's structure and ground state.", "The gap in r²SCAN+rVV10 is typically 20 to 30% too narrow, by our tests."], "structure": {"cell": {"a": 9.139, "b": 9.699, "c": 11.618, "alpha": 72.67, "beta": 69.32, "gamma": 69.13}, "sites": [["Al", "2i", 0.0993, 0.0124, 0.108], ["Al", "2i", 0.3987, 0.4882, 0.3917], ["P", "2i", -0.0002, 0.7463, 0.109], ["P", "2i", 0.2627, 0.4284, 0.2231], ["P", "2i", 0.2752, 0.0646, 0.2494], ["P", "2i", 0.3711, 0.7657, 0.4754], ["S", "2i", 0.0222, 0.1743, 0.7432], ["S", "2i", 0.0338, 0.1416, 0.2771], ["S", "2i", 0.0737, 0.5092, 0.1326], ["S", "2i", 0.1578, 0.8466, 0.9592], ["S", "2i", 0.2035, 0.2003, 0.9439], ["S", "2i", 0.1816, 0.3863, 0.41], ["S", "2i", 0.1956, 0.704, 0.4554], ["S", "2i", 0.3494, 0.9983, 0.4166], ["S", "2i", 0.3672, 0.9082, 0.1442], ["S", "2i", 0.3999, 0.2313, 0.1473], ["S", "2i", 0.4149, 0.5558, 0.1675], ["S", "2i", 0.3846, 0.732, 0.6516], ["S", "2i", 0.4131, 0.3709, 0.616]], "relaxed_in": "r²SCAN+rVV10", "starting_structure": "a guess, made by putting other elements into another crystal's structure, and relaxing or resizing it with learned potentials"}, "values": {"refractive_index_at_long_wavelengths": 2.27, "electronic_permittivity": 5.16, "refractive_index_at_589_nm": 2.37, "refractive_index_at_589_nm_by_polarisation": {"at 51° from a": 2.21, "at 33° from c": 2.44, "at 35° from b": 2.45}, "birefringence_at_long_wavelengths": 0.195, "birefringence_at_589_nm": 0.24, "abbe_number": 17, "onset_of_direct_absorption_at_1_per_μm_eV": 3.48, "onset_above_band_gap_eV": 0.08, "onset_of_direct_absorption_at_10_per_μm_eV": 3.87, "direct_absorption_at_589_nm_per_μm": 0, "efficiency_of_an_ideal_solar_cell_0.5_μm_thick_by_direct_absorption_percent": 1.3}, "ground_state": {"method": "r²SCAN+rVV10", "program": "dft", "energy_above_hull_meV_per_atom": 0, "magnetic_order": "none"}, "notes_on_the_results": {"notes": ["Every transition is moved up by 0.74 eV, which makes the least direct gap 3.42 eV, as in HSE06. That is also its band gap, to within 0.02 eV.", "The transition across r²SCAN+rVV10's least direct gap, at a point near k = (0.21, 0.18, −0.12), is weak: its Kane energy 2|p|²/m is 0.05 eV, as a mean over polarisations. The first transition at that point whose mean Kane energy is 1 eV or more lies 1.07 eV higher.", "Some polarisation reaches 1 per μm at 3.45 eV, and at 3.63 eV all of them do, a spread of 0.18 eV. The first polarisation lies at 28° from a and the last at 54° from c, 75° apart.", "Up to 10 eV, the mean ε₂, smoothed, has peaks of 6.0 at 6.1 eV and 8.5 at 9.4 eV."]}, "run_times": {"this_property": ["HSE06 single point with band energies (38 atoms, 8 k-points, bands at 7 k-points): 61 s on 32 vCPUs (AMD EPYC).", "r²SCAN+rVV10 single point with independent-particle optics, 2 runs (38 atoms, 3×3×3 k-mesh): 41 s (1 k-point for the optics, 73 empty bands) and 15 min (163 empty bands) on 16 vCPUs (AMD EPYC).", "Together these used 4.8 vCPU-hours."]}}